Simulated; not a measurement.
{"formula": "CuAl5Se8", "space_group": "C2", "property": "electric field gradients and quadrupole couplings", "method": {"name": "r²SCAN", "program": "dft", "known_error": "In our tests on 74 crystals, 83 quadrupole couplings of various elements lay typically 10% from the measured ones, and within 25% four times in five, though small ones can be far off."}, "notes": ["The gradients are for atoms at rest. Vzz is the tensor's principal value of largest size. A coupling is the size of eQVzz/h, for the isotope's tabulated quadrupole moment Q (Stone, IAEA, INDC(NDS)-0833, 2021). A site's number counts its element's sites in the structure's order.", "The remaining notes are on the crystal's structure and ground state.", "r²SCAN puts Cu's and Ag's filled d levels too high, so such a compound's gap is typically 0.6 to 1.1 eV too narrow, and can close."], "structure": {"cell": {"a": 7.825, "b": 10.919, "c": 7.829, "beta": 90.22}, "sites": [["Cu", "2a", 0, 0, 0], ["Al", "2a", 0, 0.5138, 0], ["Al", "2b", 0, 0.502, 0.5], ["Al", "2b", 0, 0.9884, 0.5], ["Al", "4c", 0.2379, 0.7514, 0.2439], ["Se", "4c", 0.0023, 0.3729, 0.2481], ["Se", "4c", 0.0131, 0.8698, 0.7503], ["Se", "4c", 0.2462, 0.1287, 0.4942], ["Se", "4c", 0.2479, 0.1322, 0.0074]], "relaxed_in": "r²SCAN", "starting_structure": "a guess, made by putting other elements into another crystal's structure, and relaxing or resizing it with learned potentials"}, "values": {"sites": {"Cu": {"Vzz_1e21_V_per_m2": 0.66, "asymmetry": 0.77, "Vzz_axis": "along b", "isotope": "63Cu", "quadrupole_coupling_size_MHz": 3.52, "highest_NQR_line_MHz": 1.92}, "Al1": {"Vzz_1e21_V_per_m2": -1.88, "asymmetry": 0.72, "isotope": "27Al", "quadrupole_coupling_size_MHz": 6.66, "highest_NQR_line_MHz": 1.85}, "Al2": {"Vzz_1e21_V_per_m2": 0.44, "asymmetry": 0.4, "isotope": "27Al", "quadrupole_coupling_size_MHz": 1.56, "highest_NQR_line_MHz": 0.453}, "Al3": {"Vzz_1e21_V_per_m2": -1.86, "asymmetry": 0.71, "isotope": "27Al", "quadrupole_coupling_size_MHz": 6.6, "highest_NQR_line_MHz": 1.83}, "Al4": {"Vzz_1e21_V_per_m2": -1.72, "asymmetry": 0.65, "isotope": "27Al", "quadrupole_coupling_size_MHz": 6.09, "highest_NQR_line_MHz": 1.71}, "Se1": {"Vzz_1e21_V_per_m2": -17.9, "asymmetry": 0.16}, "Se2": {"Vzz_1e21_V_per_m2": -15.9, "asymmetry": 0.55}, "Se3": {"Vzz_1e21_V_per_m2": -17.7, "asymmetry": 0.23}, "Se4": {"Vzz_1e21_V_per_m2": -17.6, "asymmetry": 0.5}}}, "ground_state": {"method": "r²SCAN", "program": "dft", "energy_above_hull_meV_per_atom": 0, "magnetic_order": "none"}, "notes_on_the_results": {"notes": ["By Löwdin's projections, Cu's d orbitals hold 9.84 electrons, and dxy + dx²−y² − (dxz + dyz)/2 − dz² is +0.01, with z along the axis of Vzz. These counts move charge from anions to cations, so they compare only between sites with like neighbours, and to about 0.03 electron. A positive imbalance makes Vzz more positive, but uneven p orbitals, which aren't counted, often outweigh it."]}, "run_times": {"this_property": ["r²SCAN single point with electric field gradients (14 atoms, 128 k-points): 13 s on 16 vCPUs (AMD EPYC).", "r²SCAN single point (14 atoms, 128 k-points): 17 s on 16 vCPUs (AMD EPYC).", "Together these used 8.0 vCPU-minutes."]}}